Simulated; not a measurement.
{"property": "core-level binding energies and their shifts (XPS)", "surface": "amorphous Al₂O₃ with 7.2 OH per nm²", "species": "HBr (hydrogen bromide), after a reaction on the surface. It is split into Br (with no bond to the surface) and H (bonded to the surface's O). Within the adsorbate 1 Br–H bond opened. Within the slab 1 O–H bond opened and 1 O–H bond formed.", "structure_from": "r²SCAN+rVV10 in our DFT code relaxed it, after a search with a learned potential. That search was for the whole adsorbate and met this product on the way, so other products may lie lower, and the barrier to it wasn't calculated. In that functional it lies at -1.45 eV from the clean slab and the free adsorbate.", "series": ["Core levels of the products of the adsorption of the hydrides of Ge, As, Se and Br on amorphous Al₂O₃ with 7.2 OH per nm², changing the element", "Core levels of the products of the adsorption of the hydrogen halides on amorphous Al₂O₃ with 7.2 OH per nm², changing the halogen", "Core levels of the products of the adsorption of HBr on hydroxylated amorphous oxides, changing the oxide", "Core levels of the products of the adsorption of HBr on hydroxylated Al₂O₃, changing its form and face", "Core levels of the products of the adsorption of HBr on amorphous Al₂O₃, changing how the surface is ended"], "slab": "The slab was cut from a glass that the learned potential PET-MAD-S 1.6 quenched from the melt, and that r²SCAN+rVV10 relaxed to zero stress. Its lower part is held, and carries three split water molecules. That potential placed the water, and annealed the slab, and r²SCAN+rVV10 then chose among several forms. Here its cell has 36 Al, 61 O, 15 H and Br in all, on 1.11 nm², which makes 0.90 of the added species per nm². This is one patch of 1.1 nm² of one glass, whose sites differ from each other and from other patches'. The clean face is metastable, as a rearranged form of a slab of 111 atoms lies about 1.0 eV lower in r²SCAN+rVV10.", "definition": "A binding energy is the energy that takes one electron out of that atom's core shell, with the other electrons relaxed and the nuclei held, as in the main line of an X-ray photoelectron spectrum (XPS). It counts from the clean face's vacuum level, with the substrate's own lines held where they are on the clean face, as spectra are aligned in practice. A measured spectrum counts from the sample's Fermi level, and so lies several eV lower, so it's the distances between the lines here, the substrate's included, that compare with one. A shift is this line less the other, so that a positive one is a higher binding energy. Its initial-state part is the change in the depth of the shell's Kohn–Sham level without a hole, and its final-state part is the rest, which is negative where the hole is better screened. Satellites, multiplets and vibrations are left out.", "method": "Plane-wave PAW DFT in VASP 6.6.1, in r²SCAN, HSE06 and PBEsol, all on that one structure, with a cutoff of 450 eV, real-space projectors, Gaussian smearing of 0.05 eV, the Γ point, and the Coulomb kernel cut off across the vacuum. The PAW files are Al_GW, O, H and Br_GW. Each energy is the difference of two self-consistent total energies, with and without the hole (ΔSCF). The hole is spherical and has no spin, and the rest of the core is frozen. The runs have no spin. The electron leaves the slab. Our own classical correction turns the thin slab, with a hole in every cell, into a thick solid with one hole. It treats the hole as a charge in a layered dielectric (after Komsa and Pasquarello, Phys. Rev. Lett. 110, 095505, 2013), whose permittivity is the slab's own answer to a field in r²SCAN. With a hole the bands' fillings are held, with few or no empty bands, so VASP's warnings of too few bands and of their order are expected. The energy is minimised until a step gains under 3 meV, or for at most 16 steps (twice, if those still gain over 30), in PBEsol from the ground state's orbitals, and then in each other functional from the last one's. That aims at the state which grows out of the ground state, though where the hole pulls an empty level down, electrons can drift into it. Charges are Bader's, from critic2, and count the hole's own. They're only a rough guide to a shift, since a hole makes its atom's basin swell, and the border between two atoms of one element moves easily. So a species' gain of Bader electrons overstates what the hole draws from the slab, most of all where its atom is bonded to the surface. A bond here is a distance within about 0.4 Å of the sum of two covalent radii.", "scale": "The calculation gives only differences, so each functional is made to match one measured line of each element, which no shift depends on: Br 3d5/2 at 77.36 eV in HBr gas (as given by Beach, 1985); O 1s at 539.9 eV in H2O gas (as given by Ozaki et al., 2016); Al 2p3/2 at 72.7 eV from the Fermi level in aluminium (as given by Preobrajenski et al., 2021), with HSE06 made to match r²SCAN on AlCl3 gas instead. ", "known_errors": "Our lab check was on OH, water and small molecules on oxides, half of them on TiO₂. r²SCAN missed 14 measured shifts between two lines of one element in one sample by 0.30 eV on average, or 11% of their mean size (HSE06 by 0.31 eV and PBEsol by 0.29 eV), and by 1.1 at most, and had the right sign in 14 of the 14 of 0.2 eV or more. It missed 4 distances between lines of unlike elements by 0.34 eV on average, or 0.16% (HSE06 by 0.26 eV and PBEsol by 0.53 eV), and by 0.5 at most. That met our own marks. It had no case like this one, with such a species on this sort of substrate, so these values' errors may be larger. The scale of Al is set in a metallic crystal, and carries over to other materials less well. On such scales r²SCAN's binding energies of gases were off from measurements by -0.1 to +0.1 eV for Sn, -1.2 to -0.3 eV for Ti, -1.1 to -0.3 eV for Cr, +0.3 to +0.4 eV for Fe and +0.2 to +0.9 eV for Co (at most 0.3%), and no other element was tested. A distance between such a line and another element's has that error too, and shifts between like compounds should be surer. On the molecules by which we chose the PAW files, r²SCAN's shifts differed on average from those of all-electron PySCF, whose whole core relaxes, by 0.08 eV for Br (3%; 4 molecules; 0.01 eV in the final-state part alone), 0.03 eV for O (2%; 8 molecules; 0.05 eV in the final-state part alone) and 0.15 eV for Al (6%; 6 molecules; 0.09 eV in the final-state part alone). In tests on a few insulators and semiconductors, a line moved by 0.03 eV on average and 0.16 at most with the holes twice as far apart, at the same coverage (21 holes, in PBEsol); by 0.03 eV on average and 0.10 at most with a thicker slab (9 holes, in PBEsol); by 0.01 eV on average and 0.08 at most with a finer k-mesh (15 holes, in PBEsol); by 0.03 eV on average and 0.13 at most with a cutoff of 600 eV and exact projectors (9 holes, in r²SCAN). Between our thin slabs of one compound, the distance of the substrate's own lines from each other varies by up to about 0.4 eV (0.7 in SrTiO₃). No shift of a surface species from a free molecule was checked against measurements, and such a one also has the error of the face's vacuum level. The lines are for this coverage, and include the field of the species in the other cells. In three PBEsol tests outside metals, a quarter of the coverage moved a line by 0.14 to 0.37 eV, or 14 to 27% of the species' change to the vacuum level. A line also depends on its structure: bonds 0.02 Å shorter moved one molecule's Hf 4f by 0.22 eV.", "substrate": {"about": "Its own lines are of a hole on one atom near the clean slab's middle, which is only 5 Å under its outermost atoms, moved by their initial-state shifts to the mean of that element's atoms there.", "binding_energy_eV": {"Al 2p3/2": {"r²SCAN": 79.2, "HSE06": 79.16, "PBEsol": 78.93}, "O 1s": {"r²SCAN": 536.03, "HSE06": 535.99, "PBEsol": 536.04}}, "standard_deviation_of_those_atoms'_levels_in_r²SCAN_eV": {"Al": 0.38, "O": 0.44}, "electronic_permittivity_in_the_slab's_middle_in_r²SCAN": 2.8, "change_of_the_vacuum_level_from_the_clean_face's_in_r²SCAN_eV": 0.04}, "lines": [{"line": "Br 3d5/2", "atom": "Br1", "which_is": "Br (which has no bond to the surface)", "atoms_like_it_with_itself": 1, "hydrogen_bonds": ["accepted from O, 2.17 Å from the H", "accepted from O, 2.45 Å from the H", "accepted from O, 2.03 Å from the H"], "height_over_the_clean_face's_outermost_heavy_atom_ang": -0.3, "binding_energy_eV": {"r²SCAN": 73.51, "HSE06": 73.47, "PBEsol": 73.57}, "shifts": [{"from": "free HBr's Br bonded to H", "eV": {"r²SCAN": -3.85, "HSE06": -3.89, "PBEsol": -3.79}, "initial-state_part_in_r²SCAN_eV": -1.9, "final-state_part_in_r²SCAN_eV": -1.95}], "in_r²SCAN": {"bader_charge_without_and_with_the_hole_e": [-0.72, 0.07], "species'_gain_of_bader_electrons_with_the_hole": 0.21, "correction_for_the_hole's_images_already_included_eV": 2.87}}, {"line": "O 1s", "atom": "O2", "which_is": "surface O bonded to 2 H and Al", "atoms_like_it_with_itself": 1, "bond_lengths_ang": {"H": [0.97, 1.02], "Al": [1.89]}, "hydrogen_bonds": ["donated to Br, 2.03 Å from the H"], "height_over_the_clean_face's_outermost_heavy_atom_ang": -0.1, "binding_energy_eV": {"r²SCAN": 539.46, "HSE06": 539.44, "PBEsol": 539.32}, "shifts": [{"from": "the substrate's own line", "eV": {"r²SCAN": 3.43, "HSE06": 3.45, "PBEsol": 3.28}, "initial-state_part_in_r²SCAN_eV": 2.28, "final-state_part_in_r²SCAN_eV": 1.15}], "in_r²SCAN": {"bader_charge_without_and_with_the_hole_e": [-1.4, -0.89], "correction_for_the_hole's_images_already_included_eV": 2.89}}, {"line": "O 1s", "atom": "O3", "which_is": "surface O bonded to H and 2 Al", "atoms_like_it_with_itself": 1, "bond_lengths_ang": {"H": [1.0], "Al": [1.78, 1.8]}, "hydrogen_bonds": ["donated to Br, 2.17 Å from the H"], "height_over_the_clean_face's_outermost_heavy_atom_ang": -2.4, "binding_energy_eV": {"r²SCAN": 538.07, "HSE06": 538.04, "PBEsol": 537.97}, "shifts": [{"from": "the substrate's own line", "eV": {"r²SCAN": 2.04, "HSE06": 2.05, "PBEsol": 1.93}, "initial-state_part_in_r²SCAN_eV": 1.52, "final-state_part_in_r²SCAN_eV": 0.52}], "in_r²SCAN": {"bader_charge_without_and_with_the_hole_e": [-1.54, -0.92], "correction_for_the_hole's_images_already_included_eV": 2.65}}, {"line": "O 1s", "atom": "O4", "which_is": "surface O bonded to 3 Al", "atoms_like_it_with_itself": 1, "bond_lengths_ang": {"Al": [1.74, 1.77, 1.87]}, "height_over_the_clean_face's_outermost_heavy_atom_ang": -3.0, "binding_energy_eV": {"r²SCAN": 535.69, "HSE06": 535.66, "PBEsol": 535.74}, "shifts": [{"from": "the substrate's own line", "eV": {"r²SCAN": -0.34, "HSE06": -0.33, "PBEsol": -0.3}, "initial-state_part_in_r²SCAN_eV": -0.56, "final-state_part_in_r²SCAN_eV": 0.22}], "in_r²SCAN": {"bader_charge_without_and_with_the_hole_e": [-1.66, -0.93], "correction_for_the_hole's_images_already_included_eV": 2.6}}], "agreement_of_the_functionals": {"shifts_whose_sign_they_agree_on": 4, "shifts_whose_sign_they_disagree_on": 0, "their_mean_span": "0.11 eV, or 5% of the shifts' mean size"}, "clean_face's_top_atoms'_binding_energies_in_r²SCAN_eV": ["O bonded to H and 2 Al, 1.3 Å deep: 537.32", "O bonded to H and 2 Al, 2.4 Å deep: 537.54", "O bonded to H and Al, 0.0 Å deep: 536.31", "O bonded to H and Al, 0.5 Å deep: 537.19", "O bonded to H and 3 Al, 2.9 Å deep: 537.35", "O bonded to 3 Al, 2.8 Å deep: 535.97", "O bonded to 3 Al, 2.8 Å deep: 536.76", "O bonded to 2 Al, 2.5 Å deep: 535.84"], "structure": {"about": "In Å, with z along the outward normal. The atoms with lines are numbered, and the rest of the species and the slab's nearest atoms follow.", "cell_ang": [[10.363, 0.0, 0.0], [-0.074, 10.699, 0.0], [0.0, 0.0, 22.0]], "atoms": ["Br1 0.00 0.00 0.00", "O2 -2.86 1.00 0.20", "O3 0.41 2.22 -2.08", "O4 -2.37 1.26 -2.65", "H -2.77 1.93 0.44", "H 0.07 1.77 -1.26", "H -1.93 0.61 0.20", "Al -3.05 2.79 -3.12", "Al -2.04 -0.37 -3.25", "Al -0.17 3.80 -2.64", "Al 1.06 0.94 -3.16", "Al -3.76 0.88 -1.46", "O -3.40 -0.83 -2.02", "H 1.07 -1.76 -1.32", "O -4.17 2.60 -1.59", "O 2.05 1.96 -4.19", "O -3.07 -0.33 -4.76", "O -1.86 3.93 -2.36", "O -0.17 -0.11 -3.72", "O -5.28 -0.03 -0.79", "O 1.06 4.98 -2.09", "O -2.72 2.96 -5.00", "O 0.04 4.02 -4.38", "O 2.63 0.29 -2.48", "O -5.19 1.43 -3.72", "Al 2.69 4.53 -2.64", "O 3.60 3.11 -2.05", "O 1.31 -2.16 -2.18"]}, "run_times": ["the ground state of a slab in VASP, in PBEsol and then r²SCAN and then HSE06, with its answer to a field (113 atoms): 537 s on 16 vCPUs (AMD EPYC).", "a core hole of a slab in VASP, in PBEsol and then r²SCAN and then HSE06, 4 runs (113 atoms): 265 to 445 s each on 16 vCPUs (AMD EPYC, Intel Xeon)."]}